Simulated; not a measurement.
{"formula": "MgAg6Ga", "space_group": "P4/mmm", "property": "plasma frequency and Fermi velocity", "method": {"name": "r²SCAN", "program": "The DFT code and BoltzTraP2 26.3.1", "known_error": "In our tests on 28 metals, its plasma frequencies missed the measured ones by 13% in the median and were mostly too high, most of all in the magnets Fe and FeSn, at 1.7 and 2.6 times the measured."}, "notes": ["BoltzTraP2 interpolated the bands from 2382 irreducible k-points. The sums over the Fermi surface are at 300 K, without spin–orbit coupling. The plasma frequency is Drude's, unscreened. All electrons are taken to have one mean free path λ, which isn't calculated. Correlations that make electrons heavier are left out."], "structure": {"cell": {"a": 5.797, "c": 4.085}, "sites": [["Mg", "1a", 0, 0, 0], ["Ag", "2f", 0, 0.5, 0], ["Ag", "4k", 0.2517, 0.2517, 0.5], ["Ga", "1c", 0.5, 0.5, 0]], "relaxed_in": "r²SCAN", "starting_structure": "a calculated one from the Alexandria database"}, "values": {"plasma_frequency_eV": 7.27, "rms_fermi_velocity_1e5_m_per_s": 11.2, "resistivity_times_mean_free_path_1e-16_ohm_m2": 10.9, "lowest_plasma_frequency_eV": 7.13, "highest_plasma_frequency_eV": 7.54, "resistivity_times_mean_free_path_along_best_axis_1e-16_ohm_m2": 10.2, "resistivity_times_mean_free_path_along_worst_axis_1e-16_ohm_m2": 11.2}, "ground_state": {"method": "r²SCAN", "program": "dft", "energy_above_hull_meV_per_atom": 21, "magnetic_order": "none"}, "notes_on_the_results": {"notes": ["The plasma frequency is 7.13 eV in the ab plane and 7.54 along c, with a root mean square of 7.27. On their own k-mesh, these sums have 0.28 states per eV and atom at the Fermi level.", "The resistivity times λ is 11.2 × 10⁻¹⁶ Ω m² in the ab plane and 10.2 along c, with a harmonic mean of 10.9."]}, "run_times": {"this_property": ["r²SCAN single point with band energies, 2 runs (8 atoms, 320 k-points): 13 s (bands at 64 k-points) and 17 s (bands at 150 k-points) on 4 vCPUs (AMD EPYC).", "r²SCAN single point with band energies, 8 runs (8 atoms, 320 k-points): from 9 s (bands at 357 k-points) to 21 s (bands at 1,191 k-points) on 16 vCPUs (AMD EPYC), summing to 1.9 min.", "BoltzTraP2, band interpolation and Boltzmann transport, 5 runs (8 atoms, 4 bands): from 11 s (64 irreducible k-points) to 56 s (2,382 irreducible k-points) on 4 vCPUs, summing to 1.8 min.", "Together these used 40 vCPU-minutes."]}}